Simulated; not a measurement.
{"formula": "MoMnFeAl", "space_group": "P4mm", "property": "magnetic ground state among collinear orders", "method": {"name": "r²SCAN", "program": "dft", "known_error": "On metals of V to Ni other than oxides and halides in our tests, it told rightly whether a magnet has a net moment or is an antiferromagnet in 82 of 96, made strong magnets' net moments 14% too large on average, and gave moments to 13 of 22 that have no magnetic order. Its competing phases and elements may have used any of our builds. Put on one zero, their energies agreed within 0.13 meV per atom in nine of ten, but about one magnetic run in fifty ended in another state."}, "notes": ["The moments are spins alone, and a site's is that within a sphere whose radius is about 0.4 of its atom's shortest bond.", "r²SCAN puts the magnetic metals Cr, Fe and Co too low in energy beside many of their compounds, so one that has been made can seem unstable, most of all where that element is among its competing phases.", "Plain r²SCAN's moments in the antiferromagnetic metals that we tested were about right where the measured ones are large, but 1 to 2 μB too high where those are about 2 μB or less. Plain r²SCAN also gives moments, small or large, to many metals that have no magnetic order."], "caution": "Some of these results are doubtful; see the notes after them.", "structure": {"cell": {"a": 3.03, "c": 6.005}, "sites": [["Mo", "1a", 0, 0, 0], ["Mn", "1b", 0.5, 0.5, 0.2621], ["Fe", "1b", 0.5, 0.5, 0.7619], ["Al", "1a", 0, 0, 0.5229]], "relaxed_in": "r²SCAN", "starting_structure": "a calculated one from the Alexandria database"}, "values": {"magnetic_order": "antiferromagnetic", "kind_of_order_is_decided_in_this_method": true, "net_moment_μB_per_formula_unit": 0.0, "site_moments_μB": {"Mo": [0.12, -0.12], "Mn": [3.32, -3.32], "Fe": [2.39, -2.39], "Al": [0.03, -0.03]}, "list_of_orders": [{"order": "spins opposed in none of the Fe–Mn pairs at 2.96 Å, none at 2.97 Å, 3/4 of the Mn–Mn pairs at 3.07 Å and half at 4.34 Å", "energy_meV_per_magnetic_atom": -32}, {"order": "the ground state's order (spins opposed in none of the Fe–Mn pairs at 2.96 Å, none at 2.97 Å, half of the Mn–Mn pairs at 3.07 Å and half at 4.34 Å)", "energy_meV_per_magnetic_atom": -29}, {"order": "spins opposed in all of the Fe–Mn pairs at 2.96 Å, none at 2.97 Å, half of the Mn–Mn pairs at 3.07 Å and all at 4.34 Å", "energy_meV_per_magnetic_atom": -19.6}, {"order": "parallel spins", "energy_meV_per_magnetic_atom": 0}, {"order": "Fe opposed to Mn (spins opposed in all of the Fe–Mn pairs at 2.96 Å, all at 2.97 Å, none of the Mn–Mn pairs at 3.07 Å and none at 4.34 Å) (1.7 μB on Fe)", "energy_meV_per_magnetic_atom": 108}]}, "ground_state": {"method": "r²SCAN", "program": "dft", "energy_above_hull_meV_per_atom": 171}, "notes_on_the_results": {"notes": ["By their coarse meshes of k-points, the list's energies can be several meV off.", "Spins are parallel out to 3.00 Å, and opposed in half of the Fe–Fe pairs at 3.03 Å and in half of the Mn–Mn pairs at 3.03 Å. The spins form (110) layers 2.1 Å apart, two up and two down.", "This is the lowest state found from 15 collinear starts. The list's distances and energies, per Mn or Fe atom, are from rougher runs with fewer k-points, on the structure relaxed from parallel spins. With the two compared states relaxed and with the full k-points, this state lies 40 meV per Mn or Fe atom below parallel spins. The order that is lowest in the list ends 0.5 meV per Mn or Fe atom above this one. The list leaves out further states, from −17.6 up.", "In its magnetic order, a distortion shifts atoms by up to 0.03 Å, which is averaged out in the structure that is given."]}}